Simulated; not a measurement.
{"title": "the first reaction of ClF near the Si–Si back bond of (*Si)₃SiF, on Si(111), with one F on each top Si atom", "sort": "an etchant's first reaction at a bond", "process": "chemical etching, by neutral molecules or atoms in a vacuum, with no ions, light or solvent", "equation": "the surface + ClF(g) → Cl (on the site's own Si46) + F (on the site's own Si46), with the surface's Si37–Si46 (the named bond) and Si46–F64 parted, and Si37–F64 formed", "notation": "A star marks an atom that is bound to the rest of the solid, a dot a dangling bond, and (g) one molecule or atom in the gas.", "surface": "Si(111), with one F on each top Si atom.", "molecules": ["ClF, chlorine monofluoride"], "method": {"slab": "The slab was cut from the bulk crystal, with 3 bilayers and an H-capped back. The lowest bilayer and its H are held. For this record DFT relaxed all but the 27 held atoms of the slab's 72 (Si₅₄H₉F₉), in a periodic cell of 11.53 by 11.53 Å at 120° (1.15 nm²) that is 27.5 Å high.", "dft": "Plane-wave PAW DFT, with a cutoff of 570 eV (around which the plane waves fade out), a 2×2 mesh of k-points shifted from Γ by 0.5 and 0.5 of a step, Gaussian smearing of 0.01 eV and a dipole correction. Each gas is one molecule in a box, at the same cutoff. Structures were converged on r²SCAN+rVV10's own forces, to 0.03 eV/Å unless a doubt says otherwise, by our optimiser, in which a learned potential only chooses the next point. Each energy is then a single point with a search for lower electronic states, magnetic ones included. The values in HSE06-D3(BJ), rev-vdW-DF2 and RPBE are such single points on r²SCAN+rVV10's structures, and not those methods' own minima or saddles. RPBE has no dispersion term, so can put a state that dispersion binds, as it does a large adsorbed molecule, far too high.", "search": "Paths were searched with the potential PET-MAD (PET-MAD-S 1.6, learned from r²SCAN without spin), with D3(BJ) added. From 7 choices of reacting atoms it relaxed 109 poses with the bonds half made, tried to climb from 18 of them to saddles, and drove the bonds from 10 other starts, and found 15 paths, repeats included. The choices were of these sorts: end on; side on. 5 of the lowest paths were then tried in DFT. The record gives one that runs downhill from the gas if there is one, and otherwise the lowest, preferring those without side reactions. Each saddle has a negative curvature in DFT, and was followed down on both sides. A lower path, or another reaction altogether, may exist. Any barrier between the gas and the path's start wasn't searched for in DFT. Beside those counts, a second search from 36 new starts, with another learned potential, offered DFT no further path. Paths that begin after some other reaction were refused.", "clusters": "A value “on a cluster” is the slab's in HSE06-D3(BJ), plus the named method's less HSE06-D3(BJ)'s on H15ClF2Si7, which is cut from each structure around the reacting atoms, with H on its 15 cut bonds. A gas is its own cluster. Those runs are the DFT code's, all-electron and scalar-relativistic, with the functionals in x2c-TZVPPall with added diffuse functions, and with no counterpoise correction. CCSD(T) is on restricted Hartree–Fock orbitals, with a frozen core and frozen natural orbitals, in x2c-TZVPPall, and MP2 adds the step to x2c-QZVPPall with diffuse functions, without extrapolating. Whatever the cluster leaves out, such as most of a molecule's binding by dispersion, stays the hybrid's. As a test of the cut, the change from r²SCAN+rVV10 to HSE06-D3(BJ) in the barrier differs by 0.07 eV between cluster and slab, or 15% of that value.", "zero_point_terms": "They are harmonic, from the vibrations of 7 atoms at and around the reacting bonds, with all the others held.", "warnings": "The optimiser's points go through the program's interface for dynamics, which can warn of a trajectory's energy whenever the search jumps to an unrelated structure. A real change of electronic state at a given structure shows against its single point, and is then listed as a doubt."}, "known_errors": ["Where 17 saddles from the same search were set against experiments, mostly for small molecules on silicon and metals, r²SCAN+rVV10's energy from the gas was off by 0.38 eV on average (70% of their mean size), and too low in 16. Against seven measured activation energies of eliminations from silanes, halodisilanes and germanes in the gas, r²SCAN+rVV10 with zero-point terms was off by 0.18 eV on average (8%), and missed our mark on the changes between like reactions (0.28 eV off, or about 100% of their mean size). On those molecules ωB97M-V (7%) and CCSD(T) (5%) met our marks. The highest step of one atom's removal didn't predict the measured activation energies of eight whole etches of Si and SiO₂, and missed our mark. Three of those, all by halogens or their atoms, had a stage for which no path to a stable product was found, and the other five were off by 0.8 eV on average (about 80%).", "In a random 44 steps with a whole barrier, a harder search from another seed moved that by a mean 0.04 eV (3%), and lowered no highest saddle by over 0.05 eV, but in two it found only a barrier 0.3 or 0.5 eV (5 or 48%) higher. Of eight with a partial or stray path, it lowered one by 1.05 eV (75% of those barriers' mean). Of 11 with no barrier, it gave a saddle in one. ", "Energies are electronic ones, extrapolated to no smearing, with no zero-point, thermal or entropy terms and no spin–orbit coupling. They hold for this slab and coverage, and the slab's size wasn't varied for this case.", "Only this bond was searched, so the etchant may react more easily at another. "], "doubts": ["The full, ordered layer is an idealised ending.", "Some of these results are doubtful; see the notes after them."], "reacting_bonds": {"mechanism_searched": "A search for the cleavage of just this bond found no path from the whole etchant and surface. So this one asked only for one Cl–F bond's parting beside it, and the equation tells what followed.", "how_the_search_began": "end on", "bonds_to_break": ["F73–Cl74"], "pairs_that_the_search_drew_together": ["Si46–F73"]}, "outcome": "One saddle was found on the path.", "values": [{"quantity": "barrier", "definition": "The energy of the saddle less that of the adsorbed complex. The path itself starts 0.12 eV above the latter, and no barrier between those two was calculated.", "eV": {"r²SCAN+rVV10": 0.47, "CCSD(T) on a cluster": 0.92, "HSE06-D3(BJ)": 0.86, "rev-vdW-DF2": 0.36, "RPBE": 0.54, "ωB97M-V on a cluster": 0.98}, "agreement": "The slab's 3 methods with dispersion span 0.50 eV, or 106% of r²SCAN+rVV10's value.", "zero_point_term_to_add_eV": {"r²SCAN+rVV10": -0.05}}, {"quantity": "saddle's energy from the gas", "definition": "The energy of the saddle less that of the reactants apart. It's negative where the saddle lies below the gas's level.", "eV": {"r²SCAN+rVV10": 0.29, "CCSD(T) on a cluster": 0.84, "HSE06-D3(BJ)": 0.77, "rev-vdW-DF2": 0.25, "RPBE": 0.82, "ωB97M-V on a cluster": 0.89}, "agreement": "The slab's 3 methods with dispersion agree on the sign, and span 0.52 eV, or 179% of r²SCAN+rVV10's value. RPBE, without dispersion, has the same sign as r²SCAN+rVV10.", "zero_point_term_to_add_eV": {"r²SCAN+rVV10": -0.02}}, {"quantity": "reverse barrier", "definition": "The energy of the saddle less that of the path's end.", "eV": {"r²SCAN+rVV10": 4.3, "CCSD(T) on a cluster": 4.7, "HSE06-D3(BJ)": 4.47, "rev-vdW-DF2": 3.87, "RPBE": 3.53, "ωB97M-V on a cluster": 4.89}, "agreement": "The slab's 3 methods with dispersion span 0.60 eV, or 14% of r²SCAN+rVV10's value.", "zero_point_term_to_add_eV": {"r²SCAN+rVV10": -0.08}}, {"quantity": "largest rise", "definition": "Each method's own largest rise from one state to a later one, between the reactants and the products, among the states that it calculated. In r²SCAN+rVV10 it's from the adsorbed complex to the saddle.", "eV": {"r²SCAN+rVV10": 0.47, "CCSD(T) on a cluster": 0.92, "HSE06-D3(BJ)": 0.86, "rev-vdW-DF2": 0.36, "RPBE": 0.82, "ωB97M-V on a cluster": 0.98}, "agreement": "The slab's 3 methods with dispersion span 0.50 eV, or 106% of r²SCAN+rVV10's value.", "zero_point_term_to_add_eV": {"r²SCAN+rVV10": -0.05}}, {"quantity": "adsorption energy", "definition": "The energy of the adsorbed complex less that of the reactants apart. It's negative where the gas binds, before it reacts. Only places near the reacting sites were searched.", "eV": {"r²SCAN+rVV10": -0.18, "CCSD(T) on a cluster": -0.08, "HSE06-D3(BJ)": -0.09, "rev-vdW-DF2": -0.11, "RPBE": 0.28, "ωB97M-V on a cluster": -0.1}, "agreement": "The slab's 3 methods with dispersion agree on the sign, and span 0.09 eV, or 50% of r²SCAN+rVV10's value. RPBE, without dispersion, has the opposite sign to r²SCAN+rVV10.", "zero_point_term_to_add_eV": {"r²SCAN+rVV10": 0.03}}, {"quantity": "reaction energy", "definition": "The energy of the path's end less that of the reactants apart. It's negative where the step releases energy. The product is the minimum in which this path ends, and may not be the lowest.", "eV": {"r²SCAN+rVV10": -4.01, "CCSD(T) on a cluster": -3.86, "HSE06-D3(BJ)": -3.7, "rev-vdW-DF2": -3.62, "RPBE": -2.71, "ωB97M-V on a cluster": -4.0}, "agreement": "The slab's 3 methods with dispersion agree on the sign, and span 0.39 eV, or 10% of r²SCAN+rVV10's value. RPBE, without dispersion, has the same sign as r²SCAN+rVV10.", "zero_point_term_to_add_eV": {"r²SCAN+rVV10": 0.06}}], "rate_constants": {"about": "log₁₀ of rates in s⁻¹ over one saddle at one site, by harmonic transition-state theory. Each takes its method's energies, and r²SCAN+rVV10's quantum vibrations of the atoms that the zero-point terms cover, with those under 50 cm⁻¹ raised to that. The spread is that of the methods with dispersion. It isn't the whole error, since tunnelling, other paths, anharmonic motion and the other atoms' entropy are left out. None is given where a barrier is too low for the theory, or from a molecule that the method binds by under 3kT. They haven't been checked against measurements, and aren't rates of growth or etching.", "tables": [{"of": "From the gas over the saddle. It's for a free site and an ideal gas at 1 Torr, and holds while adsorbed molecules mostly desorb again. None is given where they would mostly fill the site.", "rates": [{"celsius": 25, "log10_per_second": {"r²SCAN+rVV10": -2.3, "CCSD(T) on a cluster": -11.6, "HSE06-D3(BJ)": -10.4, "rev-vdW-DF2": -1.6, "RPBE": -11.3, "ωB97M-V on a cluster": -12.4}, "spread_in_decades": 10.8}, {"celsius": 250, "log10_per_second": {"r²SCAN+rVV10": 0.0, "CCSD(T) on a cluster": -5.3, "HSE06-D3(BJ)": -4.6, "rev-vdW-DF2": 0.4, "RPBE": -5.1, "ωB97M-V on a cluster": -5.7}, "spread_in_decades": 6.1}, {"celsius": 600, "log10_per_second": {"r²SCAN+rVV10": 1.4, "CCSD(T) on a cluster": -1.8, "HSE06-D3(BJ)": -1.3, "rev-vdW-DF2": 1.6, "RPBE": -1.6, "ωB97M-V on a cluster": -2.0}, "spread_in_decades": 3.6}]}, {"of": "From the adsorbed complex over the saddle. The molecule can desorb instead, so this doesn't rank gases by how readily they react.", "rates": [{"celsius": 25, "log10_per_second": {"r²SCAN+rVV10": 5.5, "CCSD(T) on a cluster": null, "HSE06-D3(BJ)": null, "rev-vdW-DF2": 7.3, "RPBE": null, "ωB97M-V on a cluster": null}}, {"celsius": 250, "log10_per_second": {"r²SCAN+rVV10": 8.7, "CCSD(T) on a cluster": null, "HSE06-D3(BJ)": null, "rev-vdW-DF2": null, "RPBE": null, "ωB97M-V on a cluster": null}}]}, {"of": "Backwards from the path's end over the saddle.", "rates": [{"celsius": 25, "log10_per_second": {"r²SCAN+rVV10": -57.8, "CCSD(T) on a cluster": -64.5, "HSE06-D3(BJ)": -60.6, "rev-vdW-DF2": -50.6, "RPBE": -44.9, "ωB97M-V on a cluster": -67.8}, "spread_in_decades": 17.2}, {"celsius": 250, "log10_per_second": {"r²SCAN+rVV10": -26.8, "CCSD(T) on a cluster": -30.6, "HSE06-D3(BJ)": -28.4, "rev-vdW-DF2": -22.6, "RPBE": -19.4, "ωB97M-V on a cluster": -32.4}, "spread_in_decades": 9.8}, {"celsius": 600, "log10_per_second": {"r²SCAN+rVV10": -10.2, "CCSD(T) on a cluster": -12.5, "HSE06-D3(BJ)": -11.2, "rev-vdW-DF2": -7.8, "RPBE": -5.8, "ωB97M-V on a cluster": -13.6}, "spread_in_decades": 5.8}]}]}, "states": {"about": "All of these are r²SCAN+rVV10's, unless a key names another method. An atom's number is its place in the cell, and a bonded neighbour is any atom within about 1.3 times the sum of the covalent radii, which at a saddle can be a mere contact. Energies count from the surface before the step, with any arriving gas far away. An imaginary wavenumber is from DFT's curvature along a direction that the optimiser's model gave, so its size is a lower limit. Bader's charges are left out where their basins were doubtful, and on a slab with covalent bonds between like atoms, where their signs can mislead. Löwdin's are on another scale, and are too positive by the electrons that their orbitals miss, as their mean shows. Atoms' moments are Hirshfeld's. A slab's gap and edges are those of the whole thin slab at its k-points, surface states and underside included, so they aren't the material's own. Those points omit Γ, so they can overstate even the slab's gap, and serve only to compare states. Where a molecule has no bound empty level, its LUMO is a state of its box. The dipole is the whole cell's, and is positive where its positive end is on top.", "in_order": [{"state": "the surface before the step", "is": "a minimum", "bonded_neighbours_Å": {"Si46": "F64 1.60, Si37 2.34, Si45 2.34, Si43 2.35"}, "loewdin_charges_e": {"Si46": 0.73, "mean of all atoms": 0.05}, "gap_eV": {"r²SCAN+rVV10": 1.29, "HSE06-D3(BJ)": 1.73}, "band_edges_from_the_vacuum_eV": {"r²SCAN+rVV10": {"highest_filled": -6.8, "lowest_empty": -5.51}, "HSE06-D3(BJ)": {"highest_filled": -7.18, "lowest_empty": -5.45}}, "dipole_e_Å": -1.21}, {"state": "the arriving gas", "is": "a molecule of ClF", "lengths_Å": {"F73–Cl74": 1.63}, "bonded_neighbours_Å": {"F73": "Cl74 1.63", "Cl74": "F73 1.63"}, "loewdin_charges_e": {"F73": -0.26, "Cl74": 0.34, "mean of all atoms": 0.04}, "homo_lumo_gap_eV": {"r²SCAN+rVV10": 3.91, "HSE06-D3(BJ)": 5.47}}, {"state": "the adsorbed complex", "is": "a minimum off the path, the lowest that was found with the gas whole, which may lie at another site", "energy_eV": -0.18, "lengths_Å": {"F73–Cl74": 1.63, "Cl74–F65": 2.51, "Cl74–F64": 3.01}, "bonded_neighbours_Å": {"F64": "Si46 1.60", "F65": "Si47 1.62", "F73": "Cl74 1.63", "Cl74": "F73 1.63"}, "loewdin_charges_e": {"F64": -0.46, "F65": -0.46, "F73": -0.27, "Cl74": 0.35, "mean of all atoms": 0.05}, "gap_eV": {"r²SCAN+rVV10": 1.29, "HSE06-D3(BJ)": 1.73}, "dipole_e_Å": -1.25}, {"state": "the path's start", "is": "a minimum", "energy_eV": -0.06, "lengths_Å": {"F73–Cl74": 1.64, "Si46–F73": 3.04}}, {"state": "the saddle", "is": "a saddle", "energy_eV": 0.29, "lengths_Å": {"F73–Cl74": 1.88, "Si46–F73": 2.29}, "imaginary_wavenumber_per_cm": 427, "bonded_neighbours_Å": {"Si46": "F64 1.60, F73 2.29, Si43 2.36, Si45 2.38, Si37 2.38", "F73": "Cl74 1.88, Si46 2.29", "Cl74": "F73 1.88"}, "loewdin_charges_e": {"Si46": 0.79, "F73": -0.35, "Cl74": 0.14, "mean of all atoms": 0.05}, "moments_muB": {"cell": -0.01, "Cl74": -0.28}, "gap_eV": {"r²SCAN+rVV10": 0.03, "HSE06-D3(BJ)": 0.19}, "dipole_e_Å": -1.27}, {"state": "the path's end", "is": "a minimum", "energy_eV": -4.01, "lengths_Å": {"F73–Cl74": 2.84, "Si46–F73": 1.61}, "bonded_neighbours_Å": {"Si46": "F73 1.61, Cl74 2.06, Si45 2.36, Si43 2.36", "F73": "Si46 1.61", "Cl74": "Si46 2.06"}, "loewdin_charges_e": {"Si46": 0.99, "F73": -0.46, "Cl74": -0.17, "mean of all atoms": 0.05}, "gap_eV": {"r²SCAN+rVV10": 1.46, "HSE06-D3(BJ)": 1.89}, "dipole_e_Å": -1.17, "other_bonds_since_the_reactants": "Si37–F64 and Si46–Cl74 formed, and Si37–Si46 and Si46–F64 parted"}]}, "structures": {"about": "Positions in Å of the reacting groups and the atoms that hold them, with the vacuum along +z. The minima and saddles are r²SCAN+rVV10's. The slab is periodic in its plane, so two bonded atoms may be printed a cell apart.", "the path's start": "Si37 5.78 5.56 13.71; Si43 1.92 5.54 13.83; Si45 3.84 2.22 13.83; Si46 3.90 4.47 14.54; F64 4.12 4.60 16.13; F73 1.93 3.33 16.56; Cl74 1.93 3.33 18.20", "the saddle": "Si37 5.73 5.52 13.70; Si43 1.92 5.55 13.84; Si45 3.84 2.21 13.84; Si46 3.84 4.44 14.66; F64 4.34 4.76 16.15; F73 2.25 3.47 16.00; Cl74 2.08 3.39 17.87", "the path's end": "Si37 5.90 5.62 13.58; Si43 1.75 5.48 13.91; Si45 3.70 2.11 13.90; Si46 3.10 4.01 15.17; F64 4.47 4.80 13.49; F73 2.09 3.43 16.27; Cl74 4.56 4.84 16.37"}, "notes_on_the_results": {"doubts": ["By the path's end, Si37–Si46 and Si46–F64 parted too. The search didn't ask for that, and the energies include it."]}, "run_times": ["search for the step's paths with the learned potential PET-MAD and D3(BJ), 2 runs (74 atoms): 1,088 to 3,678 s each on 16 vCPUs (AMD EPYC).", "starts for a second search with the learned potential PET-MAD and D3(BJ), 2 runs (74 atoms): 139 to 164 s each on 8 vCPUs (Intel Xeon).", "searches for saddles and their ends with a learned potential, and not DFT, 2 runs (74 atoms): 45 to 64 s each on one shared H100.", "r²SCAN+rVV10 relaxation, with the learned potential PET-MAD choosing the steps, 12 runs (72 to 74 atoms): 37 to 219 s each on 16 vCPUs (AMD EPYC, AMD EPYC 9755, Intel Xeon).", "r²SCAN+rVV10 single point, with a search for lower electronic states, 18 runs (72 to 74 atoms): 55 to 276 s each on 16 vCPUs (AMD EPYC, Intel Xeon, Intel Xeon 6975P-C).", "r²SCAN+rVV10 relaxation of a molecule in the DFT code, with the learned potential PET-MAD choosing the steps (2 atoms): 44 s on 8 vCPUs (Intel Xeon).", "r²SCAN+rVV10 single point of a molecule in the DFT code, with a search for lower electronic states (2 atoms): 29 s on 8 vCPUs (Intel Xeon).", "r²SCAN+rVV10 search for saddles and their ends in the DFT code, with the learned potential PET-MAD choosing the steps, 3 runs (74 atoms): 2,815 to 9,983 s each on 16 vCPUs (AMD EPYC, Intel Xeon).", "search for the lowest product with the learned potential PET-MAD and D3(BJ) (74 atoms): 194 s on 16 vCPUs (Intel Xeon).", "rev-vdW-DF2 single point of a molecule in the DFT code, with a search for lower electronic states (2 atoms): 11 s on 8 vCPUs (AMD EPYC).", "RPBE single point of a molecule in the DFT code, with a search for lower electronic states (2 atoms): 6 s on 8 vCPUs (AMD EPYC).", "HSE06-D3(BJ) single point of a molecule in the DFT code, with a search for lower electronic states (2 atoms): 13 s on 8 vCPUs (AMD EPYC).", "ωB97M-V single point of a molecule in the DFT code, with a search for lower electronic states (2 atoms): 24 s on 8 vCPUs (AMD EPYC).", "rev-vdW-DF2 single point, with a search for lower electronic states, 4 runs (72 to 74 atoms): 35 to 102 s each on 16 vCPUs (AMD EPYC, Intel Xeon).", "RPBE single point, with a search for lower electronic states, 4 runs (72 to 74 atoms): 26 to 157 s each on 16 vCPUs (AMD EPYC, Intel Xeon).", "HSE06-D3(BJ) single point, with a search for lower electronic states (72 atoms): 16 s on one H200.", "ωB97M-V single point, with a search for lower electronic states (72 atoms): 45 s on one H200.", "HSE06-D3(BJ) single point, with a search for lower electronic states, 2 runs (74 atoms): 15 to 16 s each on one H100.", "ωB97M-V single point, with a search for lower electronic states, 2 runs (74 atoms): 40 to 45 s each on one H100.", "r²SCAN+rVV10 force constants by finite differences in the DFT code, 7 runs (72 to 74 atoms): 248 to 3,044 s each on 16 vCPUs (AMD EPYC, Intel Xeon).", "r²SCAN+rVV10 force constants by finite differences in the DFT code (2 atoms): 25 s on 8 vCPUs (AMD EPYC).", "HSE06-D3(BJ) single point, with a search for lower electronic states (72 atoms): 258 s on 16 vCPUs (AMD EPYC).", "rev-vdW-DF2 single points on 3 structures in the DFT code, with a search for lower electronic states (74 atoms): 268 s on 16 vCPUs (AMD EPYC).", "RPBE single points on 3 structures in the DFT code, with a search for lower electronic states (74 atoms): 139 s on 16 vCPUs (AMD EPYC).", "HSE06-D3(BJ) single points on 3 structures in the DFT code, with a search for lower electronic states (74 atoms): 55 s on one H100.", "single points of a molecule or a capped cluster in HSE06-D3(BJ), ωB97M-V, r²SCAN+rVV10, in a triple-zeta basis, in the DFT code, 5 runs (2 to 25 atoms): 18 to 220 s each on 8 vCPUs (Intel Xeon).", "CCSD(T) of a molecule or a capped cluster in a triple-zeta basis, with MP2 in a quadruple-zeta one, in the DFT code (23 atoms): 902 s on 16 vCPUs (Intel Xeon).", "CCSD(T) of a molecule or a capped cluster in a triple-zeta basis, with MP2 in a quadruple-zeta one, in the DFT code (2 atoms): 8 s on 8 vCPUs (Intel Xeon).", "CCSD(T) of a molecule or a capped cluster in a triple-zeta basis, with MP2 in a quadruple-zeta one, in the DFT code, 3 runs (25 atoms): 89 to 198 s each on 32 vCPUs (AMD EPYC, Intel Xeon).", "search for open lines to the bond with the learned potential PET-MAD and D3(BJ) (74 atoms): 535 s on 16 vCPUs (AMD EPYC).", "r²SCAN+rVV10 search for a direct attack in the DFT code, with the learned potential PET-MAD choosing the steps (74 atoms): 585 s on 16 vCPUs (AMD EPYC).", "search for an intact product with the learned potential PET-MAD and D3(BJ) (74 atoms): 321 s on 16 vCPUs (AMD EPYC)."]}